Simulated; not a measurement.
{"formula": "Ca2FeCoB2", "space_group": "P-4m2", "property": "orbital make-up of the electronic states", "method": {"name": "r²SCAN+rVV10, with Löwdin's projections of the states", "program": "our DFT code", "known_error": "In our tests on 61 crystals, our DFT code and VASP agreed within 0.05 eV on a centre and 1 point on a share nine times in ten, but another choice of orbitals often changes a share by 10 to 60% of itself, and typically moves a centre by 0.1 eV, or by 0.3 for an early metal's d and 0.7 for a metal's p."}, "notes": ["Our DFT code projects the states on free atoms' orbitals, made orthogonal by Löwdin's method, and our own script averages over energy, so counts and shares are approximate.", "A shell's centre is the mean energy of the middle 80% of its filled states, over all its element's atoms, and its marks are the means around their 10% and 90% points. Its count includes its share of the bonds, so a formally empty shell has one too.", "Energies are from the Fermi level, and states are counted down to −12 eV, or −17 for B 2p. A shell may have gaps between its marks, so its centre is a mean and needn't be a level. Weight in a distant band can pull a mark far out, and the centre too.", "Densities of states are of both spins, and are converged to about 5%, except beside narrow peaks and in dips. Those at the Fermi level are averaged over about 0.1 eV, so beside a steep edge they take in its tail.", "The rest of the states lies in shells that aren't named, such as most elements' outer s, or in no orbital, as between the atoms. Most metals' empty p shells aren't projected on, so their neighbours' counts and shares take in part of that weight.", "The empty d shell of Ca is projected on for the shares, and not for the counts.", "The d shell of Ca is wide enough to take in part of the neighbours' states, so its weight at the Fermi level can be too high.", "The remaining notes are on the crystal's structure and ground state.", "r²SCAN puts the magnetic metals Cr, Fe and Co too low in energy beside many of their compounds, so one that has been made can seem unstable, most of all where that element is among its competing phases.", "r²SCAN+rVV10 can give a metal moments that are too large, or that the real one lacks, and can choose the wrong order."], "caution": "The crystal's structure or ground state is in some doubt; see the notes after the results.", "structure": {"cell": {"a": 3.606, "c": 8.026}, "sites": [["Ca", "2g", 0, 0.5, 0.2889], ["Fe", "1a", 0, 0, 0], ["Co", "1b", 0.5, 0.5, 0], ["B", "2g", 0, 0.5, 0.901]], "relaxed_in": "r²SCAN+rVV10", "starting_structure": "a calculated one, made by putting other elements into a structure from the Materials Project or the Crystallography Open Database and relaxing it with the learned potential PET-OMat"}, "values": {"filled_shells": {"Fe 3d": {"electrons_per_atom": 7.0, "centre_eV": -2.21, "lower_mark_eV": -4.6, "upper_mark_eV": -0.5}, "Co 3d": {"electrons_per_atom": 7.9, "centre_eV": -2.21, "lower_mark_eV": -4.4, "upper_mark_eV": -0.6}, "B 2p": {"electrons_per_atom": 2.8, "centre_eV": -3.19, "lower_mark_eV": -5.1, "upper_mark_eV": -1.2}}, "states_at_the_fermi_level_per_eV_per_atom": 0.56, "mean_states_per_eV_per_atom_in_ranges_from_the_fermi_level": {"−1.5 to 0 eV": 0.9, "−0.3 to 0 eV": 0.61, "0 to 0.3 eV": 0.47, "0 to 1.5 eV": 0.51}, "shares_at_the_fermi_level_percent": {"Fe 3d": 41, "Ca 3d": 21, "Co 3d": 18, "B 2p": 10, "the rest": 10}, "states_at_the_fermi_level_per_eV_per_atom_of_its_element": {"Ca 3d": 0.36, "Fe 3d": 1.38, "Co 3d": 0.6, "B 2p": 0.16}}, "ground_state": {"method": "r²SCAN+rVV10", "program": "our DFT code", "energy_above_hull_meV_per_atom": 67, "magnetic_order": "antiferromagnetic", "kind_of_order_is_decided_in_this_method": false}, "notes_on_the_results": {"notes": ["Within 1.5 eV of the Fermi level the density of states, per eV and atom and averaged over about 0.1 eV, is highest (1.19) at −1.20 eV. It stays above half of that from −1.58 to −0.12 eV, which reaches beyond those 1.5 eV. Within 1.5 eV of the Fermi level it is lowest (0.41) at +0.20 eV.", "The remaining notes are on the crystal's structure and ground state.", "The magnetic order is undecided, since the lowest states are too close to rank with confidence."]}, "run_times": {"this_property": ["Our DFT code, r²SCAN+rVV10 single point with density of states, 2 runs (12 atoms, 300 k-points, 1,296-point k-mesh for the density of states, spin-polarised): 3.1 min each on 16 vCPUs (Intel Xeon).", "Of these, the runs added for the analysis of the shells (methods run: r²SCAN+rVV10) used 50 vCPU-minutes.", "Of these, the runs added for the analysis of the Fermi level (methods run: r²SCAN+rVV10) used 50 vCPU-minutes.", "A calculation may also rest on runs that weren't added for it."]}}